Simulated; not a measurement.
{"material": "amorphous SiO₂/largely crystalline HfO₂ with an oxide layer of 75% La and 25% Sn", "family": "dipole layers between amorphous silica and largely crystalline hafnia", "design": {"dopant": "Sn", "codopant": "La", "share": 75}, "added_cations_1e14_per_cm2": {"La": 5.44, "Sn": 1.81}, "method": "Learned potentials made this structure. NEP89 quenched the two films, and PET-MAD relaxed them, and then, with every mass set to 25 u, melted the middle of the stack at 5000 K, held it at 3200 K for 4.5 ps, cooled it to 1400 K in 9 ps and then to 100 K, and relaxed it. r²SCAN at 500 eV (PAW, Γ point, dipole correction) then relaxed it for up to 12 steps, towards 0.12 eV/Å. Atoms tagged 0 stayed where the potentials put them, and those tagged 2 moved as one body. The undoped stacks' and crystalline oxides' values were calculated beforehand in the DFT code, with the same PAW files. A threshold shift is the vacuum step of a blank, which is the same stack with a layer of HfO₂, less this stack's.", "check_against_measurements": "This method missed its check: for six elements, differences between mean shifts were 0.32 V off, where 0.25 was allowed and predicting no change gives 0.44. That supports a large change's direction, and not its size. The other quantities are unchecked. No measured shift was compared for Sn.", "limits": "There is no silicon channel, gate metal or fixed charge, and the layer was put at the interface by hand. The potentials have no explicit long-range electrostatics. PET-MAD's energies favour large dipoles more than r²SCAN's do, so it probably exaggerates differences between layers. The slab's free faces can set its gap. The melt's height is fixed by an assumed volume for each oxide, which the added thickness mostly repeats.", "note": "This is one small glass. Its step scatters from glass to glass by 0.6 to 1.2 V, depending on the layer, so only the mean of many is a prediction. A state's shares are as the DFT code divides it among the atoms, and another division would give other shares.", "zero_of_the_shifts": "The blank only adds HfO₂ to HfO₂, which should shift nothing, yet its vacuum step lies 0.26 ± 0.05 V from that of the stack with no layer, for an unknown cause. So the zero of these shifts is unsure by about that much, and those from the blank were mostly more negative than the measured ones.", "threshold_shift_of_all_cells_V": {"mean": -0.511, "standard_error": 0.065, "cells": 123, "mean_from_the_stack_with_no_layer": -0.237}, "r2SCAN": {"vacuum_step_hafnia_less_silica_eV": -1.341, "slab_gap_eV": 3.427, "highest_filled_state_shares": {"O": 0.93, "Si": 0.0, "Hf": 0.04, "La": 0.02, "Sn": 0.0}, "lowest_empty_state_shares": {"O": 0.56, "Si": 0.06, "Hf": 0.0, "La": 0.02, "Sn": 0.36}, "threshold_shift_V": -0.208, "largest_force_left_eV_per_angstrom": 0.107, "dopants": {"La": {"effective_coordination_number": 5.39, "oxygen_bond_angstrom": 2.437, "share_of_its_oxygens_on_Si": 0.3, "share_of_its_oxygens_on_Hf": 0.7}, "Sn": {"effective_coordination_number": 4.92, "oxygen_bond_angstrom": 2.03, "share_of_its_oxygens_on_Si": 0.64, "share_of_its_oxygens_on_Hf": 0.27}}, "Si_O_Si_bridges": 43, "oxygens_on_one_Si": 10, "O_O_bonds": 0}, "structure_from_the_learned_potentials": {"cell_angstrom": [10.5, 10.5, 30.0], "elements": "O O Si O O O O O O O Si O O O Si Si O O Si Si O O Si Si O O Si O Si Si O Si Si Si Si Si O Si Si O Si O Si O O O O O Si O O O O O O Si O O O O O O O Si O O Si O O O O O Hf O O Hf O O O O O Hf Hf Hf O Hf O O O O Hf O O O Hf O O Hf Hf O O O O O O O Hf O O O Hf Hf Hf O O O O O O O O Hf O O O Hf Hf Hf O Hf O Hf O O Hf O O O O Hf Hf Hf O O La O O La Sn O O La La O Sn O O O O O O O O La La", "tags": "010111010010110100001001011111000111000000000101000011110111110111111000211212212211112222212211112211211212211121122121221121121222211211221221111111111111111111111", "positions_angstrom": [[8.918, 8.432, 8.564], [0.455, 0.152, 13.628], [9.775, 1.052, 7.33], [7.929, 10.263, 10.287], [6.499, 8.132, 10.016], [5.528, 0.555, 11.255], [4.837, 8.443, 8.162], [8.364, 6.52, 14.046], [6.283, 1.078, 8.778], [0.777, 1.049, 6.743], [4.166, 5.577, 13.467], [5.702, 6.305, 5.734], [0.641, 0.221, 11.097], [4.548, 6.426, 10.09], [7.134, 6.383, 6.606], [1.493, 10.334, 12.404], [3.78, 4.45, 5.479], [2.109, 9.531, 5.618], [1.842, 8.138, 6.46], [5.511, 2.351, 8.132], [0.777, 2.008, 15.364], [2.535, 3.349, 7.432], [4.111, 5.93, 6.13], [8.742, 3.362, 10.614], [6.579, 3.515, 7.91], [1.634, 8.756, 12.476], [0.432, 1.455, 10.102], [5.789, 6.218, 13.244], [1.843, 7.19, 12.719], [8.079, 8.667, 9.963], [4.159, 5.885, 7.753], [8.142, 3.76, 7.632], [2.794, 3.078, 9.002], [10.156, 1.282, 14.558], [3.288, 5.565, 10.716], [8.778, 3.688, 13.516], [8.94, 2.442, 7.031], [2.239, 0.499, 6.316], [9.228, 8.556, 6.974], [8.087, 7.658, 6.204], [5.133, 6.892, 8.597], [8.111, 5.044, 6.606], [3.501, 2.99, 6.168], [4.367, 2.756, 9.201], [4.866, 2.257, 6.658], [10.21, 2.702, 10.797], [2.849, 6.98, 5.811], [7.311, 4.114, 14.145], [3.508, 9.333, 8.492], [3.264, 0.193, 7.598], [6.653, 6.576, 8.148], [2.259, 8.384, 8.028], [6.318, 5.976, 15.764], [2.11, 6.538, 11.255], [3.914, 4.85, 12.049], [4.175, 10.156, 11.439], [0.204, 7.961, 6.516], [2.559, 4.464, 9.806], [7.516, 2.293, 10.745], [0.505, 6.742, 13.464], [4.532, 8.753, 12.14], [9.138, 2.099, 13.534], [8.663, 4.085, 9.142], [6.804, 0.913, 10.301], [3.491, 9.822, 10.009], [8.673, 4.256, 11.973], [7.014, 5.706, 14.361], [1.873, 1.912, 9.571], [1.413, 5.471, 16.196], [9.102, 10.183, 6.721], [2.8, 1.732, 5.386], [9.939, 0.973, 8.95], [10.389, 8.029, 24.188], [10.338, 7.97, 15.92], [8.823, 5.506, 21.053], [6.889, 2.781, 24.19], [1.576, 5.299, 21.03], [1.642, 4.074, 24.562], [3.389, 1.306, 22.801], [7.798, 8.554, 15.937], [10.387, 9.28, 22.604], [3.389, 2.78, 24.188], [3.491, 9.766, 20.322], [10.33, 1.085, 20.172], [9.901, 4.251, 14.538], [8.804, 7.848, 17.432], [8.639, 1.635, 24.614], [3.389, 6.557, 22.802], [6.89, 6.556, 22.802], [8.638, 9.324, 24.562], [8.639, 5.444, 23.09], [8.759, 10.482, 20.952], [10.39, 6.558, 22.798], [1.638, 1.633, 24.612], [3.334, 4.854, 16.684], [8.052, 7.851, 20.199], [8.034, 2.899, 17.007], [10.32, 4.216, 20.473], [3.389, 8.03, 24.189], [5.139, 1.634, 24.614], [1.496, 10.407, 20.909], [10.415, 4.953, 18.752], [10.388, 1.307, 22.802], [7.818, 9.524, 18.282], [8.804, 5.852, 16.82], [5.14, 6.884, 24.614], [6.953, 4.617, 17.293], [6.888, 9.279, 22.606], [10.388, 4.031, 22.608], [9.931, 1.122, 18.292], [6.991, 9.665, 20.116], [7.946, 0.849, 17.206], [6.89, 8.029, 24.189], [5.221, 8.559, 19.726], [2.537, 3.121, 17.151], [5.135, 4.075, 24.563], [8.636, 4.076, 24.564], [4.794, 2.884, 20.422], [6.889, 1.307, 22.802], [5.237, 0.178, 21.014], [8.641, 6.883, 24.614], [5.139, 0.194, 23.089], [3.127, 0.055, 18.602], [1.322, 2.71, 20.206], [3.389, 4.03, 22.604], [3.054, 3.824, 20.442], [6.766, 2.606, 20.489], [1.638, 0.194, 23.087], [5.119, 5.827, 20.899], [5.139, 5.444, 23.09], [5.138, 9.324, 24.562], [8.638, 0.195, 23.089], [6.889, 4.029, 22.606], [6.355, 6.427, 18.436], [4.275, 6.836, 19.117], [1.637, 9.324, 24.56], [4.024, 4.684, 14.752], [7.124, 4.216, 19.399], [3.389, 9.278, 22.605], [10.389, 2.78, 24.19], [7.032, 6.119, 20.304], [1.638, 5.444, 23.09], [1.638, 6.884, 24.614], [9.028, 2.615, 20.604], [4.141, 1.427, 17.02], [8.479, 8.032, 11.435], [3.185, 6.874, 13.621], [0.155, 3.372, 17.062], [6.34, 7.929, 11.988], [6.777, 8.945, 13.587], [3.009, 0.433, 12.314], [0.16, 7.842, 20.578], [1.977, 8.723, 17.145], [5.164, 3.838, 17.112], [10.255, 6.07, 15.209], [3.334, 5.032, 18.9], [6.176, 0.435, 16.405], [3.519, 9.849, 15.963], [10.447, 8.433, 18.501], [2.643, 7.976, 19.681], [9.129, 0.417, 15.493], [6.917, 1.185, 19.167], [3.785, 7.025, 17.17], [9.041, 8.83, 13.936], [5.532, 8.717, 15.625]]}, "structure_after_r2SCAN": {"cell_angstrom": [10.5, 10.5, 30.0], "elements": "O O Si O O O O O O O Si O O O Si Si O O Si Si O O Si Si O O Si O Si Si O Si Si Si Si Si O Si Si O Si O Si O O O O O Si O O O O O O Si O O O O O O O Si O O Si O O O O O Hf O O Hf O O O O O Hf Hf Hf O Hf O O O O Hf O O O Hf O O Hf Hf O O O O O O O Hf O O O Hf Hf Hf O O O O O O O O Hf O O O Hf Hf Hf O Hf O Hf O O Hf O O O O Hf Hf Hf O O La O O La Sn O O La La O Sn O O O O O O O O La La", "tags": "010111010010110100001001011111000111000000000101000011110111110111111000211212212211112222212211112211211212211121122121221121121222211211221221111111111111111111111", "positions_angstrom": [[8.918, 8.432, 8.564], [0.644, 0.176, 13.606], [9.775, 1.052, 7.33], [7.961, 10.281, 10.256], [6.582, 8.092, 10.078], [5.6, 0.601, 11.255], [4.837, 8.443, 8.162], [8.585, 6.562, 14.03], [6.283, 1.078, 8.778], [0.777, 1.049, 6.743], [4.368, 5.584, 13.446], [5.702, 6.305, 5.734], [0.714, 0.213, 11.079], [4.584, 6.409, 10.076], [7.134, 6.383, 6.606], [1.633, 10.363, 12.353], [3.78, 4.45, 5.479], [2.109, 9.531, 5.618], [1.842, 8.138, 6.46], [5.511, 2.351, 8.132], [1.087, 2.079, 15.291], [2.535, 3.349, 7.432], [4.111, 5.93, 6.13], [8.796, 3.38, 10.619], [6.579, 3.515, 7.91], [1.862, 8.796, 12.396], [0.455, 1.441, 10.088], [5.992, 6.217, 13.231], [2.03, 7.238, 12.706], [8.136, 8.678, 9.985], [4.159, 5.885, 7.753], [8.142, 3.76, 7.632], [2.794, 3.078, 9.002], [10.422, 1.346, 14.546], [3.366, 5.53, 10.734], [9.026, 3.765, 13.52], [8.94, 2.442, 7.031], [2.239, 0.499, 6.316], [9.228, 8.556, 6.974], [8.087, 7.658, 6.204], [5.133, 6.892, 8.597], [8.111, 5.044, 6.606], [3.501, 2.99, 6.168], [4.367, 2.756, 9.201], [4.866, 2.257, 6.658], [10.26, 2.704, 10.776], [2.849, 6.98, 5.811], [7.578, 4.158, 14.218], [3.508, 9.333, 8.492], [3.264, 0.193, 7.598], [6.653, 6.576, 8.148], [2.259, 8.384, 8.028], [6.598, 6.052, 15.781], [2.198, 6.508, 11.276], [4.059, 4.837, 12.048], [4.271, 10.177, 11.422], [0.204, 7.961, 6.516], [2.586, 4.445, 9.84], [7.573, 2.312, 10.751], [0.685, 6.898, 13.496], [4.675, 8.795, 12.13], [9.394, 2.178, 13.547], [8.663, 4.085, 9.142], [6.857, 0.942, 10.287], [3.546, 9.826, 10.008], [8.786, 4.288, 11.97], [7.244, 5.754, 14.361], [1.885, 1.892, 9.531], [1.802, 5.577, 16.164], [9.102, 10.183, 6.721], [2.8, 1.732, 5.386], [9.939, 0.973, 8.95], [10.946, 8.114, 24.195], [10.684, 8.021, 15.962], [9.37, 5.602, 21.056], [7.445, 2.867, 24.197], [2.128, 5.393, 21.041], [2.198, 4.16, 24.569], [3.945, 1.391, 22.807], [8.161, 8.56, 16.003], [10.944, 9.366, 22.611], [3.946, 2.865, 24.195], [4.017, 9.884, 20.274], [10.854, 1.188, 20.171], [10.208, 4.352, 14.459], [9.208, 7.912, 17.501], [9.196, 1.721, 24.621], [3.945, 6.642, 22.809], [7.447, 6.641, 22.809], [9.194, 9.41, 24.569], [9.196, 5.529, 23.096], [9.314, 10.542, 20.954], [10.946, 6.644, 22.805], [2.194, 1.719, 24.619], [3.722, 4.94, 16.718], [8.549, 7.908, 20.106], [8.431, 2.988, 17.017], [10.871, 4.319, 20.477], [3.946, 8.115, 24.196], [5.695, 1.719, 24.621], [2.038, 10.5, 20.905], [10.959, 5.044, 18.751], [10.945, 1.393, 22.808], [8.298, 9.634, 18.281], [9.182, 5.888, 16.833], [5.696, 6.969, 24.621], [7.32, 4.678, 17.286], [7.445, 9.365, 22.612], [10.945, 4.116, 22.615], [10.404, 1.261, 18.305], [7.508, 9.757, 20.127], [8.32, 0.957, 17.244], [7.447, 8.114, 24.196], [5.726, 8.676, 19.653], [2.892, 3.228, 17.176], [5.691, 4.16, 24.57], [9.192, 4.161, 24.571], [5.341, 2.998, 20.496], [7.446, 1.392, 22.809], [5.77, 0.255, 21.025], [9.198, 6.969, 24.621], [5.695, 0.279, 23.096], [3.642, 0.158, 18.559], [1.857, 2.788, 20.247], [3.945, 4.115, 22.611], [3.586, 3.896, 20.458], [7.309, 2.702, 20.544], [2.194, 0.28, 23.094], [5.653, 5.948, 20.912], [5.695, 5.53, 23.097], [5.695, 9.409, 24.569], [9.194, 0.28, 23.096], [7.445, 4.114, 22.613], [6.82, 6.495, 18.433], [4.768, 6.926, 19.151], [2.194, 9.41, 24.567], [4.307, 4.703, 14.746], [7.621, 4.288, 19.395], [3.946, 9.364, 22.612], [10.946, 2.865, 24.197], [7.56, 6.174, 20.292], [2.195, 5.53, 23.097], [2.194, 6.969, 24.621], [9.573, 2.721, 20.625], [4.414, 1.484, 16.787], [8.606, 8.118, 11.459], [3.371, 6.87, 13.59], [0.518, 3.444, 17.049], [6.486, 7.996, 12.062], [6.947, 8.963, 13.674], [3.125, 0.505, 12.276], [0.725, 7.958, 20.587], [2.365, 8.684, 17.122], [5.544, 3.882, 17.072], [10.582, 6.124, 15.242], [3.856, 5.104, 18.917], [6.526, 0.509, 16.519], [3.838, 9.853, 15.903], [10.897, 8.516, 18.522], [3.142, 8.072, 19.704], [9.424, 0.494, 15.516], [7.468, 1.271, 19.248], [4.222, 7.098, 17.2], [9.27, 8.85, 13.968], [5.895, 8.723, 15.797]]}, "run_times": ["melt and quench of 2 cells with the learned potential PET-MAD, 64 runs (165 atoms): 2,073 to 5,273 s each on 4 vCPUs (AMD EPYC, Intel Xeon).", "r²SCAN relaxation, 128 runs (165 atoms): 131 to 2,076 s each on 16 vCPUs (AMD EPYC, Intel Xeon).", "HSE06 single point, 4 runs (165 atoms): 405 to 463 s each on 16 vCPUs (AMD EPYC)."]}